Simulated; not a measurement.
{"material": "amorphous La₀.₇Ca₀.₃O₁.₃₅ on GaN", "family": "amorphous insulators on GaN and silicon carbide", "design": {"channel": "GaN", "host": "La", "guest": "Ca", "share": 0.3, "nitrogen": 0}, "what": "one periodic stack of amorphous La₀.₇Ca₀.₃O₁.₃₅ and GaN(0001), with two interfaces", "formula": "Ca13Ga120La30H18N120O67", "method": "Quenched from the melt with the learned potential PET-MAD, and partly relaxed in r²SCAN with the channel's inner planes held. The barriers use this stack's line-up, HSE06 edges for the channel, and dielectric-dependent PBE0 edges for the vibrating glass. The channel is two mirrored halves, whose backs are capped with hydrogen and face each other across a gap.", "check_against_measurements": {"summary": "Barriers for holes were compared with 18 photoemission values from three groups, mostly of simple oxides on GaN. A change of insulator within one group's values was 0.63 eV off, against 1.03 eV for predicting no change, but among the metal oxides alone it was hardly better than predicting no change. Barriers for electrons failed the same check (1.6 eV off, no better than no change), and oxynitrides, the interface's own dipole and the other properties are unchecked.", "properties": {"barrier for holes": {"bar": "missed, with an error in a change of 0.63 eV, where 0.5 was allowed and predicting no change gives 1.03", "least_change_taken_as_resolved": "0.65 eV"}}, "failed": {"barrier for electrons": "an error in a change of 1.63 eV, against a bar of 0.50 and 1.60 for predicting no change"}}, "known_limit": "Against 12 measured cases on GaN and SiC, ten of this method's conduction edges were within about 0.8 eV, as often high as low. MgO's was about 3 eV too low, and that of an oxide of Al and Ti 1.5 eV too high. So a change in the barrier for electrons between insulators was no better than predicting none.", "caveats": ["By our own rule, a cell is partly crystallised if its cations' strongest Bragg peak is over half a perfect crystal's. Glassy ones have 0.15 to 0.4 of it, and some lie between.", "The hybrid's gaps of these glasses can miss those of real films by about 2 eV either way. Silica's is 9.9 eV against a measured 8.9 (Afanas'ev and Stesmans, 2000), and MgO's barriers on GaN are 2.3 eV for holes and 0.1 for electrons, against a measured 1.2 and 2.8 (Supardan and colleagues, 2019)."], "against_photoemission": "This very pair wasn't compared. In the check's La₂O₃ on GaN, the barrier for holes is 0.97 eV below one group's measured value. This design may miss by another amount.", "quench_ps": 13.8, "partly_crystallised": false, "strongest_bragg_peak_of_the_cations": 0.287, "barriers_ev": {"electrons": 1.538, "holes": 0.246}, "r2scan_gap_at_one_k_point_ev": 1.885, "largest_force_left_ev_angstrom": 0.386, "structure_from_learned_potential": {"lattice_angstrom": [[9.567, 5.524, 0.0], [-9.567, 5.524, 0.0], [0.0, 0.0, 49.413]], "sites_fractional": [["Ga", 0.0033, 0.5006, 0.5701], ["Ga", 0.1731, 0.8309, 0.5679], ["Ga", 0.9992, 0.989, 0.5694], ["Ga", 0.156, 0.3166, 0.569], ["Ga", 0.3266, 0.6514, 0.5695], ["Ga", 0.3349, 0.1663, 0.5682], ["Ga", 0.5022, 0.4978, 0.5706], ["Ga", 0.6709, 0.8362, 0.5684], ["Ga", 0.5001, 0.9974, 0.5605], ["Ga", 0.6669, 0.3336, 0.5676], ["Ga", 0.8366, 0.6628, 0.5571], ["Ga", 0.8324, 0.1678, 0.5671], ["N", 0.1694, 0.6636, 0.555], ["N", 0.3349, 0.0004, 0.554], ["N", 0.1636, 0.1553, 0.5551], ["N", 0.3311, 0.4877, 0.5562], ["N", 0.4975, 0.826, 0.5563], ["N", 0.5005, 0.3339, 0.5551], ["N", 0.6681, 0.6664, 0.555], ["N", 0.8373, 0.0001, 0.5553], ["N", 0.665, 0.1664, 0.5536], ["N", 0.8363, 0.4953, 0.5536], ["N", 0.006, 0.8299, 0.5537], ["N", 0.9996, 0.3337, 0.555], ["Ga", 0.1668, 0.6657, 0.5157], ["Ga", 0.3321, 0.0007, 0.5143], ["Ga", 0.1663, 0.1658, 0.5157], ["Ga", 0.3325, 0.4973, 0.5163], ["Ga", 0.4989, 0.8301, 0.515], ["Ga", 0.4997, 0.3337, 0.5157], ["Ga", 0.6635, 0.6659, 0.5145], ["Ga", 0.8347, 0.0005, 0.5156], ["Ga", 0.6681, 0.1682, 0.5141], ["Ga", 0.8343, 0.4963, 0.5139], ["Ga", 0.0037, 0.8366, 0.514], ["Ga", 0.0009, 0.3341, 0.5157], ["N", 0.0, 0.5, 0.5023], ["N", 0.1667, 0.8333, 0.5023], ["N", 0.0, 0.0, 0.5023], ["N", 0.1667, 0.3333, 0.5023], ["N", 0.3333, 0.6667, 0.5023], ["N", 0.3333, 0.1667, 0.5023], ["N", 0.5, 0.5, 0.5023], ["N", 0.6667, 0.8333, 0.5023], ["N", 0.5, 0.0, 0.5023], ["N", 0.6667, 0.3333, 0.5023], ["N", 0.8333, 0.6667, 0.5023], ["N", 0.8333, 0.1667, 0.5023], ["Ga", 0.0, 0.5, 0.4627], ["Ga", 0.1667, 0.8333, 0.4627], ["Ga", 0.0, 0.0, 0.4627], ["Ga", 0.1667, 0.3333, 0.4627], ["Ga", 0.3333, 0.6667, 0.4627], ["Ga", 0.3333, 0.1667, 0.4627], ["Ga", 0.5, 0.5, 0.4627], ["Ga", 0.6667, 0.8333, 0.4627], ["Ga", 0.5, 0.0, 0.4627], ["Ga", 0.6667, 0.3333, 0.4627], ["Ga", 0.8333, 0.6667, 0.4627], ["Ga", 0.8333, 0.1667, 0.4627], ["N", 0.1667, 0.6667, 0.4497], ["N", 0.3333, 1.0, 0.4497], ["N", 0.1667, 0.1667, 0.4497], ["N", 0.3333, 0.5, 0.4497], ["N", 0.5, 0.8333, 0.4497], ["N", 0.5, 0.3333, 0.4497], ["N", 0.6667, 0.6667, 0.4497], ["N", 0.8333, 1.0, 0.4497], ["N", 0.6667, 0.1667, 0.4497], ["N", 0.8333, 0.5, 0.4497], ["N", 0.0, 0.8333, 0.4497], ["N", 1.0, 0.3333, 0.4497], ["Ga", 0.1667, 0.6667, 0.4101], ["Ga", 0.3333, 1.0, 0.4101], ["Ga", 0.1667, 0.1667, 0.4101], ["Ga", 0.3333, 0.5, 0.4101], ["Ga", 0.5, 0.8333, 0.4101], ["Ga", 0.5, 0.3333, 0.4101], ["Ga", 0.6667, 0.6667, 0.4101], ["Ga", 0.8333, 1.0, 0.4101], ["Ga", 0.6667, 0.1667, 0.4101], ["Ga", 0.8333, 0.5, 0.4101], ["Ga", 0.0, 0.8333, 0.4101], ["Ga", 1.0, 0.3333, 0.4101], ["N", 0.0, 0.5, 0.3972], ["N", 0.1667, 0.8333, 0.3972], ["N", 0.0, 0.0, 0.3972], ["N", 0.1667, 0.3333, 0.3972], ["N", 0.3333, 0.6667, 0.3972], ["N", 0.3333, 0.1667, 0.3972], ["N", 0.5, 0.5, 0.3972], ["N", 0.6667, 0.8333, 0.3972], ["N", 0.5, 0.0, 0.3972], ["N", 0.6667, 0.3333, 0.3972], ["N", 0.8333, 0.6667, 0.3972], ["N", 0.8333, 0.1667, 0.3972], ["Ga", 0.0, 0.5, 0.3576], ["Ga", 0.1667, 0.8333, 0.3576], ["Ga", 0.0, 0.0, 0.3576], ["Ga", 0.1667, 0.3333, 0.3576], ["Ga", 0.3333, 0.6667, 0.3576], ["Ga", 0.3333, 0.1667, 0.3576], ["Ga", 0.5, 0.5, 0.3576], ["Ga", 0.6667, 0.8333, 0.3576], ["Ga", 0.5, 0.0, 0.3576], ["Ga", 0.6667, 0.3333, 0.3576], ["Ga", 0.8333, 0.6667, 0.3576], ["Ga", 0.8333, 0.1667, 0.3576], ["N", 0.1667, 0.6667, 0.3446], ["N", 0.3333, 1.0, 0.3446], ["N", 0.1667, 0.1667, 0.3446], ["N", 0.3333, 0.5, 0.3446], ["N", 0.5, 0.8333, 0.3446], ["N", 0.5, 0.3333, 0.3446], ["N", 0.6667, 0.6667, 0.3446], ["N", 0.8333, 1.0, 0.3446], ["N", 0.6667, 0.1667, 0.3446], ["N", 0.8333, 0.5, 0.3446], ["N", 0.0, 0.8333, 0.3446], ["N", 1.0, 0.3333, 0.3446], ["H", 0.3333, 1.0, 0.324], ["H", 0.1667, 0.1667, 0.324], ["H", 0.3333, 0.5, 0.324], ["H", 0.5, 0.8333, 0.324], ["H", 0.6667, 0.6667, 0.324], ["H", 0.6667, 0.1667, 0.324], ["H", 0.8333, 0.5, 0.324], ["H", 0.0, 0.8333, 0.324], ["H", 1.0, 0.3333, 0.324], ["Ga", 0.0036, 0.499, 0.9972], ["Ga", 0.1693, 0.8482, 0.998], ["Ga", 0.9979, 0.9953, 0.009], ["Ga", 0.1599, 0.3238, 0.0003], ["Ga", 0.3326, 0.6691, 0.0071], ["Ga", 0.3349, 0.1665, 0.008], ["Ga", 0.4934, 0.5008, 0.9975], ["Ga", 0.6716, 0.8278, 0.9965], ["Ga", 0.5006, 0.0026, 0.9989], ["Ga", 0.6681, 0.334, 0.9981], ["Ga", 0.8378, 0.6635, 0.9995], ["Ga", 0.8322, 0.1634, 0.998], ["N", 0.1664, 0.6747, 0.0114], ["N", 0.336, 0.0007, 0.0144], ["N", 0.1664, 0.1627, 0.0154], ["N", 0.3267, 0.4971, 0.0129], ["N", 0.5051, 0.8342, 0.0118], ["N", 0.4999, 0.337, 0.0123], ["N", 0.6662, 0.6613, 0.0117], ["N", 0.8309, 0.9969, 0.0129], ["N", 0.6672, 0.1667, 0.0121], ["N", 0.8367, 0.4963, 0.0124], ["N", 0.9996, 0.8299, 0.0145], ["N", 0.9979, 0.3308, 0.0124], ["Ga", 0.1638, 0.6669, 0.0525], ["Ga", 0.3336, 0.9978, 0.0537], ["Ga", 0.1669, 0.1678, 0.0551], ["Ga", 0.3332, 0.4982, 0.0531], ["Ga", 0.5031, 0.8357, 0.0526], ["Ga", 0.5033, 0.3366, 0.0529], ["Ga", 0.6671, 0.6664, 0.0515], ["Ga", 0.8302, 0.9999, 0.0531], ["Ga", 0.6672, 0.1676, 0.0517], ["Ga", 0.8339, 0.499, 0.0518], ["Ga", 0.9996, 0.8302, 0.0539], ["Ga", 0.9987, 0.3332, 0.0519], ["N", 0.0, 0.5, 0.0655], ["N", 0.1667, 0.8333, 0.0655], ["N", 0.0, 0.0, 0.0655], ["N", 0.1667, 0.3333, 0.0655], ["N", 0.3333, 0.6667, 0.0655], ["N", 0.3333, 0.1667, 0.0655], ["N", 0.5, 0.5, 0.0655], ["N", 0.6667, 0.8333, 0.0655], ["N", 0.5, 0.0, 0.0655], ["N", 0.6667, 0.3333, 0.0655], ["N", 0.8333, 0.6667, 0.0655], ["N", 0.8333, 0.1667, 0.0655], ["Ga", 0.0, 0.5, 0.1051], ["Ga", 0.1667, 0.8333, 0.1051], ["Ga", 0.0, 0.0, 0.1051], ["Ga", 0.1667, 0.3333, 0.1051], ["Ga", 0.3333, 0.6667, 0.1051], ["Ga", 0.3333, 0.1667, 0.1051], ["Ga", 0.5, 0.5, 0.1051], ["Ga", 0.6667, 0.8333, 0.1051], ["Ga", 0.5, 0.0, 0.1051], ["Ga", 0.6667, 0.3333, 0.1051], ["Ga", 0.8333, 0.6667, 0.1051], ["Ga", 0.8333, 0.1667, 0.1051], ["N", 0.1667, 0.6667, 0.1181], ["N", 0.3333, 1.0, 0.1181], ["N", 0.1667, 0.1667, 0.1181], ["N", 0.3333, 0.5, 0.1181], ["N", 0.5, 0.8333, 0.1181], ["N", 0.5, 0.3333, 0.1181], ["N", 0.6667, 0.6667, 0.1181], ["N", 0.8333, 1.0, 0.1181], ["N", 0.6667, 0.1667, 0.1181], ["N", 0.8333, 0.5, 0.1181], ["N", 0.0, 0.8333, 0.1181], ["N", 1.0, 0.3333, 0.1181], ["Ga", 0.1667, 0.6667, 0.1577], ["Ga", 0.3333, 1.0, 0.1577], ["Ga", 0.1667, 0.1667, 0.1577], ["Ga", 0.3333, 0.5, 0.1577], ["Ga", 0.5, 0.8333, 0.1577], ["Ga", 0.5, 0.3333, 0.1577], ["Ga", 0.6667, 0.6667, 0.1577], ["Ga", 0.8333, 1.0, 0.1577], ["Ga", 0.6667, 0.1667, 0.1577], ["Ga", 0.8333, 0.5, 0.1577], ["Ga", 0.0, 0.8333, 0.1577], ["Ga", 1.0, 0.3333, 0.1577], ["N", 0.0, 0.5, 0.1706], ["N", 0.1667, 0.8333, 0.1706], ["N", 0.0, 0.0, 0.1706], ["N", 0.1667, 0.3333, 0.1706], ["N", 0.3333, 0.6667, 0.1706], ["N", 0.3333, 0.1667, 0.1706], ["N", 0.5, 0.5, 0.1706], ["N", 0.6667, 0.8333, 0.1706], ["N", 0.5, 0.0, 0.1706], ["N", 0.6667, 0.3333, 0.1706], ["N", 0.8333, 0.6667, 0.1706], ["N", 0.8333, 0.1667, 0.1706], ["Ga", 0.0, 0.5, 0.2102], ["Ga", 0.1667, 0.8333, 0.2102], ["Ga", 0.0, 0.0, 0.2102], ["Ga", 0.1667, 0.3333, 0.2102], ["Ga", 0.3333, 0.6667, 0.2102], ["Ga", 0.3333, 0.1667, 0.2102], ["Ga", 0.5, 0.5, 0.2102], ["Ga", 0.6667, 0.8333, 0.2102], ["Ga", 0.5, 0.0, 0.2102], ["Ga", 0.6667, 0.3333, 0.2102], ["Ga", 0.8333, 0.6667, 0.2102], ["Ga", 0.8333, 0.1667, 0.2102], ["N", 0.1667, 0.6667, 0.2232], ["N", 0.3333, 1.0, 0.2232], ["N", 0.1667, 0.1667, 0.2232], ["N", 0.3333, 0.5, 0.2232], ["N", 0.5, 0.8333, 0.2232], ["N", 0.5, 0.3333, 0.2232], ["N", 0.6667, 0.6667, 0.2232], ["N", 0.8333, 1.0, 0.2232], ["N", 0.6667, 0.1667, 0.2232], ["N", 0.8333, 0.5, 0.2232], ["N", 0.0, 0.8333, 0.2232], ["N", 1.0, 0.3333, 0.2232], ["H", 0.3333, 1.0, 0.2438], ["H", 0.1667, 0.1667, 0.2438], ["H", 0.3333, 0.5, 0.2438], ["H", 0.5, 0.8333, 0.2438], ["H", 0.6667, 0.6667, 0.2438], ["H", 0.6667, 0.1667, 0.2438], ["H", 0.8333, 0.5, 0.2438], ["H", 0.0, 0.8333, 0.2438], ["H", 1.0, 0.3333, 0.2438], ["O", 0.8324, 0.1427, 0.9614], ["O", 0.4198, 0.1433, 0.8044], ["O", 0.0236, 0.2875, 0.9139], ["La", 0.0556, 0.7139, 0.7494], ["O", 0.8286, 0.9516, 0.7143], ["O", 0.6844, 0.8369, 0.6053], ["O", 0.0001, 0.3038, 0.8077], ["O", 0.0405, 0.5056, 0.9605], ["O", 0.5375, 0.5248, 0.6076], ["O", 0.5721, 0.8307, 0.8877], ["La", 0.1489, 0.0063, 0.8765], ["La", 0.89, 0.3001, 0.7621], ["O", 0.0248, 0.3844, 0.6607], ["O", 0.4453, 0.8723, 0.8362], ["La", 0.9441, 0.7731, 0.8125], ["La", 0.1095, 0.5428, 0.8137], ["Ca", 0.621, 0.8762, 0.744], ["Ca", 0.9507, 0.9643, 0.7547], ["O", 0.1681, 0.3189, 0.7199], ["La", 0.948, 0.5202, 0.6868], ["O", 0.5181, 0.3402, 0.7152], ["O", 0.3136, 0.5408, 0.8327], ["Ca", 0.5551, 0.0643, 0.8703], ["O", 0.756, 0.8235, 0.8234], ["La", 0.5143, 0.3226, 0.6343], ["La", 0.9498, 0.1862, 0.695], ["O", 0.9447, 0.8891, 0.9087], ["O", 0.1033, 0.2541, 0.6046], ["O", 0.6289, 0.1159, 0.9138], ["La", 0.1024, 0.3184, 0.8694], ["O", 0.1667, 0.9056, 0.9635], ["O", 0.8884, 0.5407, 0.8172], ["La", 0.3989, 0.9254, 0.7968], ["O", 0.5406, 0.3528, 0.9103], ["O", 0.8464, 0.3106, 0.714], ["La", 0.8642, 0.0423, 0.6285], ["O", 0.8306, 0.6134, 0.7104], ["O", 0.4534, 0.7506, 0.7759], ["O", 0.0947, 0.9136, 0.7259], ["La", 0.8251, 0.3059, 0.9326], ["O", 0.9725, 0.9254, 0.6056], ["Ca", 0.2961, 0.2299, 0.6966], ["O", 0.5169, 0.4569, 0.7915], ["La", 0.182, 0.9969, 0.6347], ["O", 0.5167, 0.9615, 0.7138], ["La", 0.5229, 0.654, 0.8126], ["La", 0.2848, 0.5529, 0.7341], ["Ca", 0.6029, 0.8597, 0.6846], ["O", 0.3407, 0.1699, 0.6053], ["O", 0.3888, 0.7589, 0.6602], ["La", 0.0668, 0.7099, 0.9356], ["O", 0.8569, 0.7268, 0.7658], ["O", 0.4729, 0.9985, 0.963], ["Ca", 0.8372, 0.3382, 0.6288], ["O", 0.263, 0.2325, 0.8495], ["O", 0.6914, 0.2754, 0.8507], ["La", 0.2458, 0.4681, 0.9368], ["O", 0.7243, 0.3588, 0.7678], ["O", 0.6837, 0.8256, 0.9601], ["O", 0.0755, 0.519, 0.8621], ["O", 0.8726, 0.6656, 0.9636], ["O", 0.163, 0.6533, 0.7132], ["La", 0.3342, 0.698, 0.8753], ["Ca", 0.7749, 0.6981, 0.6186], ["La", 0.6027, 0.1927, 0.6973], ["O", 0.1612, 0.7847, 0.7925], ["La", 0.0051, 0.0816, 0.937], ["O", 0.7173, 0.3824, 0.6638], ["O", 0.3397, 0.9878, 0.8911], ["O", 0.5252, 0.6568, 0.7186], ["La", 0.212, 0.4067, 0.6368], ["O", 0.8676, 0.5311, 0.9136], ["Ca", 0.5923, 0.5426, 0.6886], ["O", 0.6816, 0.3597, 0.6037], ["Ca", 0.4488, 0.3985, 0.8754], ["O", 0.0794, 0.7714, 0.6627], ["Ca", 0.186, 0.6897, 0.63], ["O", 0.2942, 0.6982, 0.9233], ["O", 0.3106, 0.4815, 0.8918], ["La", 0.8393, 0.5047, 0.8656], ["O", 0.0068, 0.5161, 0.6067], ["La", 0.9319, 0.8429, 0.6906], ["O", 0.2054, 0.8546, 0.6039], ["O", 0.7124, 0.7381, 0.6592], ["Ca", 0.5045, 0.6979, 0.6308], ["Ca", 0.6449, 0.3434, 0.8113], ["O", 0.6553, 0.5752, 0.8604], ["O", 0.3108, 0.6111, 0.6061], ["La", 0.6558, 0.5042, 0.7508], ["La", 0.7767, 0.815, 0.874], ["O", 0.0509, 0.0332, 0.7971], ["O", 0.3803, 0.1042, 0.6695], ["O", 0.7527, 0.0788, 0.666], ["O", 0.1559, 0.2724, 0.9655], ["La", 0.6713, 0.5425, 0.9374], ["O", 0.0962, 0.5165, 0.7636], ["O", 0.4656, 0.5027, 0.9611], ["O", 0.3895, 0.4041, 0.6627], ["O", 0.9761, 0.7802, 0.8578], ["La", 0.42, 0.1396, 0.9303], ["La", 0.2803, 0.2332, 0.8049], ["La", 0.8707, 0.0666, 0.8167], ["O", 0.0578, 0.0831, 0.6651], ["O", 0.6579, 0.3423, 0.9612], ["O", 0.795, 0.1592, 0.6029], ["La", 0.5562, 0.8946, 0.9338], ["Ca", 0.302, 0.8566, 0.689], ["O", 0.2105, 0.1513, 0.9133], ["O", 0.8023, 0.0539, 0.7691], ["O", 0.9457, 0.0686, 0.8606]]}, "structure_after_r2scan": {"lattice_angstrom": [[9.567, 5.524, 0.0], [-9.567, 5.524, 0.0], [0.0, 0.0, 49.413]], "sites_fractional": [["Ga", 0.0025, 0.5031, 0.5708], ["Ga", 0.173, 0.8349, 0.5686], ["Ga", 0.9986, 0.9928, 0.5694], ["Ga", 0.1567, 0.319, 0.5689], ["Ga", 0.3259, 0.6541, 0.5702], ["Ga", 0.3361, 0.1709, 0.5683], ["Ga", 0.5051, 0.5029, 0.5706], ["Ga", 0.6698, 0.8389, 0.5686], ["Ga", 0.5, 0.9995, 0.5614], ["Ga", 0.6654, 0.3338, 0.5685], ["Ga", 0.8363, 0.6646, 0.5583], ["Ga", 0.834, 0.1724, 0.5669], ["N", 0.1691, 0.667, 0.5554], ["N", 0.3357, 0.0039, 0.5542], ["N", 0.1638, 0.1576, 0.5548], ["N", 0.3317, 0.4911, 0.5565], ["N", 0.4962, 0.8278, 0.556], ["N", 0.5017, 0.3377, 0.5549], ["N", 0.6696, 0.6709, 0.5547], ["N", 0.8366, 0.0031, 0.5552], ["N", 0.6646, 0.1678, 0.5536], ["N", 0.8348, 0.4966, 0.5541], ["N", 0.0052, 0.8322, 0.554], ["N", 0.0014, 0.3379, 0.5548], ["Ga", 0.1668, 0.6661, 0.5162], ["Ga", 0.3323, 0.0011, 0.5148], ["Ga", 0.1663, 0.1659, 0.5158], ["Ga", 0.3326, 0.4978, 0.5167], ["Ga", 0.4986, 0.8304, 0.5154], ["Ga", 0.5, 0.3343, 0.5159], ["Ga", 0.6641, 0.6665, 0.5147], ["Ga", 0.8346, 0.0009, 0.5159], ["Ga", 0.6677, 0.1682, 0.5145], ["Ga", 0.8341, 0.4966, 0.5146], ["Ga", 0.0035, 0.8363, 0.5144], ["Ga", 0.0012, 0.3349, 0.5158], ["N", 0.0, 0.5, 0.5023], ["N", 0.1667, 0.8333, 0.5023], ["N", 0.0, 0.0, 0.5023], ["N", 0.1667, 0.3333, 0.5023], ["N", 0.3333, 0.6667, 0.5023], ["N", 0.3333, 0.1667, 0.5023], ["N", 0.5, 0.5, 0.5023], ["N", 0.6667, 0.8333, 0.5023], ["N", 0.5, 0.0, 0.5023], ["N", 0.6667, 0.3333, 0.5023], ["N", 0.8333, 0.6667, 0.5023], ["N", 0.8333, 0.1667, 0.5023], ["Ga", 0.0, 0.5, 0.4627], ["Ga", 0.1667, 0.8333, 0.4627], ["Ga", 0.0, 0.0, 0.4627], ["Ga", 0.1667, 0.3333, 0.4627], ["Ga", 0.3333, 0.6667, 0.4627], ["Ga", 0.3333, 0.1667, 0.4627], ["Ga", 0.5, 0.5, 0.4627], ["Ga", 0.6667, 0.8333, 0.4627], ["Ga", 0.5, 0.0, 0.4627], ["Ga", 0.6667, 0.3333, 0.4627], ["Ga", 0.8333, 0.6667, 0.4627], ["Ga", 0.8333, 0.1667, 0.4627], ["N", 0.1667, 0.6667, 0.4497], ["N", 0.3333, 1.0, 0.4497], ["N", 0.1667, 0.1667, 0.4497], ["N", 0.3333, 0.5, 0.4497], ["N", 0.5, 0.8333, 0.4497], ["N", 0.5, 0.3333, 0.4497], ["N", 0.6667, 0.6667, 0.4497], ["N", 0.8333, 1.0, 0.4497], ["N", 0.6667, 0.1667, 0.4497], ["N", 0.8333, 0.5, 0.4497], ["N", 0.0, 0.8333, 0.4497], ["N", 1.0, 0.3333, 0.4497], ["Ga", 0.1667, 0.6667, 0.4101], ["Ga", 0.3333, 1.0, 0.4101], ["Ga", 0.1667, 0.1667, 0.4101], ["Ga", 0.3333, 0.5, 0.4101], ["Ga", 0.5, 0.8333, 0.4101], ["Ga", 0.5, 0.3333, 0.4101], ["Ga", 0.6667, 0.6667, 0.4101], ["Ga", 0.8333, 1.0, 0.4101], ["Ga", 0.6667, 0.1667, 0.4101], ["Ga", 0.8333, 0.5, 0.4101], ["Ga", 0.0, 0.8333, 0.4101], ["Ga", 1.0, 0.3333, 0.4101], ["N", 0.0, 0.5, 0.3972], ["N", 0.1667, 0.8333, 0.3972], ["N", 0.0, 0.0, 0.3972], ["N", 0.1667, 0.3333, 0.3972], ["N", 0.3333, 0.6667, 0.3972], ["N", 0.3333, 0.1667, 0.3972], ["N", 0.5, 0.5, 0.3972], ["N", 0.6667, 0.8333, 0.3972], ["N", 0.5, 0.0, 0.3972], ["N", 0.6667, 0.3333, 0.3972], ["N", 0.8333, 0.6667, 0.3972], ["N", 0.8333, 0.1667, 0.3972], ["Ga", 0.0, 0.5, 0.3576], ["Ga", 0.1667, 0.8333, 0.3576], ["Ga", 0.0, 0.0, 0.3576], ["Ga", 0.1667, 0.3333, 0.3576], ["Ga", 0.3333, 0.6667, 0.3576], ["Ga", 0.3333, 0.1667, 0.3576], ["Ga", 0.5, 0.5, 0.3576], ["Ga", 0.6667, 0.8333, 0.3576], ["Ga", 0.5, 0.0, 0.3576], ["Ga", 0.6667, 0.3333, 0.3576], ["Ga", 0.8333, 0.6667, 0.3576], ["Ga", 0.8333, 0.1667, 0.3576], ["N", 0.1667, 0.6667, 0.3446], ["N", 0.3333, 1.0, 0.3446], ["N", 0.1667, 0.1667, 0.3446], ["N", 0.3333, 0.5, 0.3446], ["N", 0.5, 0.8333, 0.3446], ["N", 0.5, 0.3333, 0.3446], ["N", 0.6667, 0.6667, 0.3446], ["N", 0.8333, 1.0, 0.3446], ["N", 0.6667, 0.1667, 0.3446], ["N", 0.8333, 0.5, 0.3446], ["N", 0.0, 0.8333, 0.3446], ["N", 1.0, 0.3333, 0.3446], ["H", 0.3333, 1.0, 0.324], ["H", 0.1667, 0.1667, 0.324], ["H", 0.3333, 0.5, 0.324], ["H", 0.5, 0.8333, 0.324], ["H", 0.6667, 0.6667, 0.324], ["H", 0.6667, 0.1667, 0.324], ["H", 0.8333, 0.5, 0.324], ["H", 0.0, 0.8333, 0.324], ["H", 1.0, 0.3333, 0.324], ["Ga", 0.0042, 0.5047, 0.9973], ["Ga", 0.1675, 0.853, 0.0], ["Ga", 0.0051, 0.9934, 0.0042], ["Ga", 0.1609, 0.3293, 0.0001], ["Ga", 0.334, 0.6729, 0.0064], ["Ga", 0.3298, 0.1633, 0.0055], ["Ga", 0.4926, 0.5021, 0.9968], ["Ga", 0.6712, 0.8301, 0.9957], ["Ga", 0.4996, 0.0074, 0.9994], ["Ga", 0.6667, 0.3372, 0.9977], ["Ga", 0.8347, 0.6648, 0.0], ["Ga", 0.8334, 0.1664, 0.9971], ["N", 0.1682, 0.6792, 0.0118], ["N", 0.3362, 0.0029, 0.0155], ["N", 0.1651, 0.1654, 0.0145], ["N", 0.3277, 0.5009, 0.0131], ["N", 0.5059, 0.8388, 0.0117], ["N", 0.4958, 0.3357, 0.0118], ["N", 0.6639, 0.6634, 0.0118], ["N", 0.8369, 0.999, 0.0113], ["N", 0.6689, 0.1705, 0.0121], ["N", 0.8359, 0.4989, 0.0125], ["N", 0.9957, 0.8277, 0.0158], ["N", 0.9979, 0.3348, 0.0124], ["Ga", 0.1642, 0.6676, 0.0523], ["Ga", 0.334, 0.9992, 0.0539], ["Ga", 0.166, 0.167, 0.0539], ["Ga", 0.3331, 0.4986, 0.0528], ["Ga", 0.5035, 0.8363, 0.0522], ["Ga", 0.5018, 0.3356, 0.0521], ["Ga", 0.6666, 0.6666, 0.0512], ["Ga", 0.8325, 0.0001, 0.0516], ["Ga", 0.6678, 0.1683, 0.0514], ["Ga", 0.8338, 0.4995, 0.0516], ["Ga", 0.9987, 0.8314, 0.054], ["Ga", 0.9985, 0.3334, 0.0515], ["N", 0.0, 0.5, 0.0655], ["N", 0.1667, 0.8333, 0.0655], ["N", 0.0, 0.0, 0.0655], ["N", 0.1667, 0.3333, 0.0655], ["N", 0.3333, 0.6667, 0.0655], ["N", 0.3333, 0.1667, 0.0655], ["N", 0.5, 0.5, 0.0655], ["N", 0.6667, 0.8333, 0.0655], ["N", 0.5, 0.0, 0.0655], ["N", 0.6667, 0.3333, 0.0655], ["N", 0.8333, 0.6667, 0.0655], ["N", 0.8333, 0.1667, 0.0655], ["Ga", 0.0, 0.5, 0.1051], ["Ga", 0.1667, 0.8333, 0.1051], ["Ga", 0.0, 0.0, 0.1051], ["Ga", 0.1667, 0.3333, 0.1051], ["Ga", 0.3333, 0.6667, 0.1051], ["Ga", 0.3333, 0.1667, 0.1051], ["Ga", 0.5, 0.5, 0.1051], ["Ga", 0.6667, 0.8333, 0.1051], ["Ga", 0.5, 0.0, 0.1051], ["Ga", 0.6667, 0.3333, 0.1051], ["Ga", 0.8333, 0.6667, 0.1051], ["Ga", 0.8333, 0.1667, 0.1051], ["N", 0.1667, 0.6667, 0.1181], ["N", 0.3333, 1.0, 0.1181], ["N", 0.1667, 0.1667, 0.1181], ["N", 0.3333, 0.5, 0.1181], ["N", 0.5, 0.8333, 0.1181], ["N", 0.5, 0.3333, 0.1181], ["N", 0.6667, 0.6667, 0.1181], ["N", 0.8333, 1.0, 0.1181], ["N", 0.6667, 0.1667, 0.1181], ["N", 0.8333, 0.5, 0.1181], ["N", 0.0, 0.8333, 0.1181], ["N", 1.0, 0.3333, 0.1181], ["Ga", 0.1667, 0.6667, 0.1577], ["Ga", 0.3333, 1.0, 0.1577], ["Ga", 0.1667, 0.1667, 0.1577], ["Ga", 0.3333, 0.5, 0.1577], ["Ga", 0.5, 0.8333, 0.1577], ["Ga", 0.5, 0.3333, 0.1577], ["Ga", 0.6667, 0.6667, 0.1577], ["Ga", 0.8333, 1.0, 0.1577], ["Ga", 0.6667, 0.1667, 0.1577], ["Ga", 0.8333, 0.5, 0.1577], ["Ga", 0.0, 0.8333, 0.1577], ["Ga", 1.0, 0.3333, 0.1577], ["N", 0.0, 0.5, 0.1706], ["N", 0.1667, 0.8333, 0.1706], ["N", 0.0, 0.0, 0.1706], ["N", 0.1667, 0.3333, 0.1706], ["N", 0.3333, 0.6667, 0.1706], ["N", 0.3333, 0.1667, 0.1706], ["N", 0.5, 0.5, 0.1706], ["N", 0.6667, 0.8333, 0.1706], ["N", 0.5, 0.0, 0.1706], ["N", 0.6667, 0.3333, 0.1706], ["N", 0.8333, 0.6667, 0.1706], ["N", 0.8333, 0.1667, 0.1706], ["Ga", 0.0, 0.5, 0.2102], ["Ga", 0.1667, 0.8333, 0.2102], ["Ga", 0.0, 0.0, 0.2102], ["Ga", 0.1667, 0.3333, 0.2102], ["Ga", 0.3333, 0.6667, 0.2102], ["Ga", 0.3333, 0.1667, 0.2102], ["Ga", 0.5, 0.5, 0.2102], ["Ga", 0.6667, 0.8333, 0.2102], ["Ga", 0.5, 0.0, 0.2102], ["Ga", 0.6667, 0.3333, 0.2102], ["Ga", 0.8333, 0.6667, 0.2102], ["Ga", 0.8333, 0.1667, 0.2102], ["N", 0.1667, 0.6667, 0.2232], ["N", 0.3333, 1.0, 0.2232], ["N", 0.1667, 0.1667, 0.2232], ["N", 0.3333, 0.5, 0.2232], ["N", 0.5, 0.8333, 0.2232], ["N", 0.5, 0.3333, 0.2232], ["N", 0.6667, 0.6667, 0.2232], ["N", 0.8333, 1.0, 0.2232], ["N", 0.6667, 0.1667, 0.2232], ["N", 0.8333, 0.5, 0.2232], ["N", 0.0, 0.8333, 0.2232], ["N", 1.0, 0.3333, 0.2232], ["H", 0.3333, 1.0, 0.2438], ["H", 0.1667, 0.1667, 0.2438], ["H", 0.3333, 0.5, 0.2438], ["H", 0.5, 0.8333, 0.2438], ["H", 0.6667, 0.6667, 0.2438], ["H", 0.6667, 0.1667, 0.2438], ["H", 0.8333, 0.5, 0.2438], ["H", 0.0, 0.8333, 0.2438], ["H", 1.0, 0.3333, 0.2438], ["O", 0.8273, 0.1541, 0.9604], ["O", 0.4186, 0.1808, 0.805], ["O", 0.034, 0.3259, 0.9139], ["La", 0.0412, 0.7456, 0.7482], ["O", 0.8282, 0.9967, 0.7133], ["O", 0.6764, 0.8432, 0.6053], ["O", 0.9609, 0.3385, 0.8081], ["O", 0.0418, 0.5238, 0.9611], ["O", 0.5492, 0.5412, 0.6068], ["O", 0.5754, 0.8898, 0.8875], ["La", 0.1572, 0.0376, 0.8753], ["La", 0.8785, 0.3351, 0.7626], ["O", 0.032, 0.4306, 0.661], ["O", 0.4, 0.8454, 0.8319], ["La", 0.929, 0.8073, 0.8119], ["La", 0.1038, 0.5796, 0.8129], ["Ca", 0.6189, 0.9165, 0.7435], ["Ca", 0.9525, 0.0112, 0.7548], ["O", 0.1717, 0.3626, 0.7184], ["La", 0.9486, 0.5638, 0.6854], ["O", 0.5133, 0.386, 0.7151], ["O", 0.2832, 0.512, 0.8232], ["Ca", 0.5666, 0.107, 0.8727], ["O", 0.7368, 0.8534, 0.8266], ["La", 0.5126, 0.3438, 0.6351], ["La", 0.9518, 0.2309, 0.6947], ["O", 0.9677, 0.9079, 0.9121], ["O", 0.1015, 0.2548, 0.6038], ["O", 0.6297, 0.154, 0.9156], ["La", 0.1119, 0.3599, 0.8682], ["O", 0.1522, 0.9492, 0.9701], ["O", 0.8765, 0.5781, 0.8178], ["La", 0.3774, 0.958, 0.7965], ["O", 0.5435, 0.3777, 0.9117], ["O", 0.8475, 0.3535, 0.7131], ["La", 0.8583, 0.0506, 0.6284], ["O", 0.8341, 0.6599, 0.7101], ["O", 0.4383, 0.7917, 0.7735], ["O", 0.0899, 0.9565, 0.7263], ["La", 0.8352, 0.342, 0.9334], ["O", 0.9685, 0.9317, 0.6054], ["Ca", 0.2957, 0.2728, 0.696], ["O", 0.5212, 0.5031, 0.7932], ["La", 0.1806, 0.0186, 0.634], ["O", 0.5233, 0.0098, 0.7123], ["La", 0.4963, 0.6994, 0.8113], ["La", 0.2812, 0.5968, 0.7329], ["Ca", 0.6117, 0.9132, 0.6828], ["O", 0.3419, 0.1857, 0.605], ["O", 0.3966, 0.7966, 0.6598], ["La", 0.0593, 0.7581, 0.9353], ["O", 0.8472, 0.7736, 0.7653], ["O", 0.463, 0.0165, 0.9643], ["Ca", 0.8282, 0.3427, 0.6311], ["O", 0.2674, 0.2668, 0.8521], ["O", 0.678, 0.3191, 0.8527], ["La", 0.247, 0.5012, 0.9367], ["O", 0.714, 0.3979, 0.7655], ["O", 0.6696, 0.8276, 0.9592], ["O", 0.089, 0.5669, 0.8618], ["O", 0.8695, 0.687, 0.9642], ["O", 0.1653, 0.7025, 0.7127], ["La", 0.3251, 0.7496, 0.8789], ["Ca", 0.7767, 0.7163, 0.6203], ["La", 0.6043, 0.246, 0.7011], ["O", 0.1428, 0.8201, 0.7916], ["La", 0.0172, 0.1171, 0.9345], ["O", 0.7163, 0.422, 0.6638], ["O", 0.3384, 0.9972, 0.8899], ["O", 0.5277, 0.6945, 0.7207], ["La", 0.1966, 0.4089, 0.6368], ["O", 0.8798, 0.5655, 0.9146], ["Ca", 0.5948, 0.5866, 0.6892], ["O", 0.6705, 0.3514, 0.6045], ["Ca", 0.4535, 0.4297, 0.8777], ["O", 0.0792, 0.8053, 0.6617], ["Ca", 0.1844, 0.7025, 0.6309], ["O", 0.3012, 0.7371, 0.9265], ["O", 0.3176, 0.5251, 0.8914], ["La", 0.843, 0.5466, 0.8663], ["O", 0.0022, 0.5224, 0.607], ["La", 0.935, 0.8874, 0.6912], ["O", 0.2044, 0.8667, 0.6043], ["O", 0.7178, 0.7821, 0.6592], ["Ca", 0.498, 0.7032, 0.633], ["Ca", 0.6442, 0.3778, 0.8104], ["O", 0.6704, 0.617, 0.875], ["O", 0.3082, 0.6191, 0.6068], ["La", 0.6447, 0.5533, 0.7522], ["La", 0.779, 0.8576, 0.8752], ["O", 0.048, 0.0823, 0.7975], ["O", 0.377, 0.143, 0.6694], ["O", 0.7663, 0.1262, 0.6626], ["O", 0.161, 0.294, 0.9648], ["La", 0.6731, 0.5769, 0.9349], ["O", 0.0873, 0.553, 0.763], ["O", 0.4669, 0.5146, 0.961], ["O", 0.3999, 0.4543, 0.6609], ["O", 0.972, 0.8216, 0.857], ["La", 0.4284, 0.1716, 0.9313], ["La", 0.2865, 0.2903, 0.8073], ["La", 0.8699, 0.103, 0.817], ["O", 0.0672, 0.1352, 0.6631], ["O", 0.6594, 0.3593, 0.9615], ["O", 0.8028, 0.1753, 0.6024], ["La", 0.5634, 0.9298, 0.9346], ["Ca", 0.3091, 0.8994, 0.6881], ["O", 0.2247, 0.1811, 0.913], ["O", 0.7943, 0.0892, 0.7699], ["O", 0.9502, 0.1061, 0.8627]]}, "definitions": "The barrier for holes is the channel's valence edge less the insulator's, and that for electrons is the insulator's conduction edge less the channel's. By our own rule, the glass's valence edge passes over one filled level for every 20 anions, which in oxides usually puts it 0.2 to 0.7 eV under the highest, and with nitrogen can put it further. Its conduction edge passes over up to as many empty levels that are spread over fewer than ten atoms.", "run_times": ["r²SCAN and HSE06 on the channel's crystal (4 atoms): 11 s on 16 vCPUs (Intel Xeon).", "melt, quench and vibrations of the glass with PET-MAD, 6 runs (94 atoms): 1,163 to 2,725 s each on 4 vCPUs (AMD EPYC, Intel Xeon).", "r²SCAN relaxation of the glass in the DFT code, 6 runs (94 atoms): 136 to 873 s each on 16 vCPUs (AMD EPYC, Intel Xeon).", "levels of the glass in the DFT code, once with HSE06 and twice with dielectric-dependent PBE0, 6 runs (94 atoms): 455 to 808 s each on 16 vCPUs (AMD EPYC, Intel Xeon).", "melt and quench of the insulator on the channel with PET-MAD, 10 runs (278 atoms): 1,250 to 2,015 s each on 16 vCPUs (AMD EPYC).", "r²SCAN relaxation of the stack in the DFT code, 10 runs (368 atoms): 431 to 1,624 s each on 16 vCPUs (AMD EPYC, Intel Xeon)."]}